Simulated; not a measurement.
{"formula": "MgHgTe2", "space_group": "P-4m2", "property": "electronic permittivity and Born charges", "method": {"name": "HSE06 perturbation theory, with the ions held, on the structure from r²SCAN+rVV10", "program": "dft", "known_error": "In our tests of HSE06 on 19 crystals without moments, the electronic permittivity was typically 2% from the measured one, and at worst 35% too low."}, "notes": ["The indices and the reflectance, at normal incidence, hold well below the gap and above the vibrations, and the polarisability is by Clausius and Mossotti's relation. A single permittivity is a mean over directions, and the single index and the reflectance follow from the mean electronic permittivity. The principal indices are listed lowest first, and the birefringence is their spread.", "Tensors have x along a and y in the plane of a and b, and a Born tensor is that of the atom at its site's listed position, with a row for each direction of the field.", "The structure's stability wasn't tested in HSE06.", "The values leave out spin–orbit coupling.", "The remaining notes are on the crystal's structure and ground state.", "Without spin–orbit coupling, a narrow gap in r²SCAN+rVV10 of a compound of Sb, Te, Hg or Tl can be too wide as well as too narrow.", "With spin–orbit coupling a gap in r²SCAN+rVV10 is usually too narrow, so it needn't be nearer the real one than the gap without."], "caution": "Some of these results are doubtful; see the notes after them.", "structure": {"cell": {"a": 4.606, "c": 6.416}, "sites": [["Mg", "1a", 0, 0, 0], ["Hg", "1c", 0.5, 0.5, 0.5], ["Te", "2g", 0, 0.5, 0.2432]], "relaxed_in": "r²SCAN+rVV10", "starting_structure": "a calculated one from the Open Quantum Materials Database"}, "values": {"electronic_permittivity": 7.39, "refractive_index": 2.72, "principal_refractive_indices": [2.668, 2.744, 2.744], "birefringence": 0.076, "reflectance_below_the_gap": 0.214, "electronic_polarisability_Å3_per_formula_unit": 22.1, "electronic_permittivity_tensor": [[7.53, 0, 0], [0, 7.53, 0], [0, 0, 7.12]], "born_charges_e": [{"site": "Mg", "mean": 1.94, "tensor": [[1.81, 0, 0], [0, 1.81, 0], [0, 0, 2.2]]}, {"site": "Hg", "mean": 2.68, "tensor": [[2.83, 0, 0], [0, 2.83, 0], [0, 0, 2.4]]}, {"site": "Te", "mean": -2.31, "tensor": [[-2.59, 0, 0], [0, -2.04, 0], [0, 0, -2.3]]}]}, "ground_state": {"method": "r²SCAN+rVV10", "program": "dft", "energy_above_hull_meV_per_atom": 15, "magnetic_order": "none"}, "notes_on_the_results": {"notes": ["Those differ slightly, which adds to the error of any difference between the runs, and can by itself fail a check.", "The field's first k-mesh was too coarse, so HSE06's response is from a finer one.", "Where the gap without exact exchange is narrow or closed, as it is here, HSE06's electronic permittivity can be far off."]}, "run_times": {"this_property": ["HSE06 single point (4 atoms, 64 k-points): 14 s on 16 vCPUs (AMD EPYC).", "HSE06 DFPT permittivity and Born charges with their ground state (4 atoms, 64 k-points): 3.6 min on 16 vCPUs (AMD EPYC).", "r²SCAN DFPT permittivity and Born charges with their ground state (4 atoms, 64 k-points): 42 s on 4 vCPUs (AMD EPYC).", "r²SCAN DFPT permittivity and Born charges with their ground state (4 atoms, 150 k-points, 700-point k-mesh for the density and further k-points of its own for the field's response): 96 s on 4 vCPUs (AMD EPYC).", "HSE06 DFPT permittivity and Born charges with their ground state (4 atoms, 216 k-points, further k-points of its own for the field's response): 2.2 min on 32 vCPUs (AMD EPYC).", "Together these used 2.4 vCPU-hours."]}}